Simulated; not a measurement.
{"formula": "InP", "crystal": "InP", "space_group": "F-43m", "property": "how much a point defect lowers the lattice thermal conductivity", "of": {"defect": "Au on In's site", "site": "4a (0, 0, 0)", "charge": -2, "unpaired_electrons": 0, "guest's_distance_from_that_site_in_r²SCAN_Å": 0.0, "masses_amu": {"Au": 197.0, "In": 114.8}, "1e20_per_cm3_as_percent_of_the_atoms": 0.26}, "series": ["Defects on In's site in InP, at a charge of −2, as scatterers of heat", "Au on In's site in InP, at each charge, as a scatterer of heat", "Au on In's site in different crystals, at a charge of −2, as a scatterer of heat"], "method": {"programs": "VASP 6.6.1 for the forces, phono3py 4.13 for three-phonon scattering and the Boltzmann equation, FourPhonon 1.3 for four-phonon scattering, and our own scripts for the sum over the three lowest branches, isotope scattering (by Tamura's formula), relaxations, force constants and T-matrix", "steps": ["The defect's spin and starting structure were taken from a separate search of ours in VASP, among several structures. By that search's energies in r²SCAN+rVV10, set against HSE06's band edges, this is its stable charge for Fermi levels from 0.97 to 1.42 eV above the valence-band top, in a gap of 1.42 eV.", "It was relaxed in r²SCAN in supercells of 64 and 216 sites, and from r²SCAN's structure in HSE06 and in PBEsol in 64, each at that method's own lattice constants, in a uniform background charge. Since one k-point can distort a defect in the small supercell, r²SCAN relaxed it there with 4 symmetric ones, and the force that one alone then leaves was taken out of the other two methods' relaxations. Its distances and stretching constants are given for the large supercell in r²SCAN, and for the small one in the other two.", "In each of those, force constants were calculated for the guest and its first neighbours, and for any far-moved or spin-bearing atoms and their neighbours, by moves of ±0.02 Å, with symmetry used for equivalent atoms. In r²SCAN's small supercell that was done for the nearest 17 atoms, out to about the second neighbours, and every method takes the outer ones' part from there. HSE06 and PBEsol take the change from the small supercell to the large one from r²SCAN. Further out, to about 12 Å, the change in the force constants comes from the defect's strain and the pure crystal's third-order constants.", "Each phonon's rate of scattering is the T-matrix's, which holds to all orders for one defect in an endless crystal (after Mingo and others, 2010). It's averaged over the defect's orientations, multiplied by the concentration, and added to the phonon's other rates. A rate that is given for a frequency is a weighted mean over the phonons within about 12% of it, each scaled to it as the fourth power (or within about 20% and as the square, for the pure crystal's). So near a sharp resonance it can be far from the rate at that very frequency. Mass and bonds interfere, so their separate parts don't add up to the whole. A resonance here is a frequency at which one scattering channel's phase shift rises through an odd multiple of π/2, where that channel scatters as strongly as it can. It may be sharp or very broad, and is counted only if the shift goes on by at least 0.1π before it falls back. The shifts are found with the crystal's spectrum smoothed over about 0.2% of its highest frequency, so a resonance that needs a sharper feature of that spectrum, such as a flat band's edge, isn't counted. In 200 tests on coarser grids of frequencies and wavevectors, 96% gave the same result within 3%. In the others the lowest resonance moved by up to 60%, or was found on only one grid.", "The pure crystal was relaxed in each method, at 0 K and with no thermal expansion. HSE06's was relaxed in r²SCAN with the hybrid's change in the forces and stress added, as found in a supercell of 64 atoms.", "Its harmonic force constants come from moving each atom by ±0.02 Å, in r²SCAN in a supercell of 216 atoms. HSE06's and PBEsol's are those, plus the method's own difference from r²SCAN in 64 atoms. Each supercell has one k-point, away from Γ, and a cutoff of 420 eV. The host's In has its d shell in the PAW core. The dipoles' long-range part has VASP's Born charges in PBEsol, and the electronic permittivity in r²SCAN from our DFT code. It's multiplied by 1.01 in HSE06 and 0.87 in PBEsol, as fitted to their distant force constants.", "Its third- and fourth-order constants were fitted to the forces in small, randomly shaken supercells, in r²SCAN and in PBEsol. HSE06 has no fit of its own. It takes r²SCAN's, with the third order multiplied by 1.04, the ratio of the two methods' cubic forces in one shaken supercell.", "The conductivity is the lattice's alone, with three-phonon, four-phonon and natural isotope scattering, and is a mean over directions unless one is named. Relaxation times were summed over a mesh of 29,791 wavevectors, except in the three lowest branches, which our own script summed over 6,000 distinct ones that crowd towards Γ. There the three- and four-phonon rates are interpolated, with the three-phonon ones near Γ calculated on meshes two and four times as fine. For longer waves than were calculated, both are taken to fall as the square of the frequency. What the full solution of the Boltzmann equation adds to the relaxation times' result was taken from a mesh of 9,261 wavevectors, and the tunnelling between branches was added."], "known_error": "This method missed our pass mark against measurements at 300 K. For 11 impurities that give few free carriers, r²SCAN's added thermal resistivity is typically off by a factor of 1.6, either way, where the mark was 1.5. The worst three are off by 2.5 to 3, and the conductivity itself typically by 22%. Of 21 pairs of their samples that differ clearly, 15 are in the right order. A twelfth impurity gave no result. It's much worse for dopants that give free carriers. For five in Si, 3C-SiC and GaN, the measured added resistivity is typically four times r²SCAN's, and can be far more, probably because the carriers' own scattering is left out. So these values aren't those of a crystal with that many free carriers. The change in the force constants is cut off beyond the nearest atoms, in every method alike. Against r²SCAN's own forces for a frozen sound wave, on ten dopants, that put the bonds' part of the scattering off by about 10% in the middle of the acoustic band, and by a typical factor of 1.5 (2.7 at worst) at the lowest frequencies tested, either way. Against published calculations of 12 defects, r²SCAN's added resistivity is within 40% for nine. For three shallow dopants it's about two to four times smaller than theirs, which we haven't explained."}, "results": {"r²SCAN": {"mean_conductivity_at_300_K_without_free_carriers_W_per_m_K": {"pure": 63.4, "1e17 per cm³": 62.7, "1e18 per cm³": 58.2, "1e19 per cm³": 43.7, "1e20 per cm³": 22.3, "1e21 per cm³": 9.32}, "defects_per_cm3_that_lower_it_by": {"a tenth": 1.3e+18, "half": 3.5e+19}, "with_1e20_defects_per_cm3": {"fall_at_300_K_percent": 65, "added_thermal_resistivity_at_300_K_m_K_per_kW": 29, "conductivity_at_300_K_with_part_of_the_scattering_W_per_m_K": {"the change of mass alone": 31.2, "the change of the bonds alone": 27.8}, "other_conductivities_W_per_m_K": {"at 200 K": {"pure": 114, "with_defects": 30.5}, "at 400 K": {"pure": 41.8, "with_defects": 17.7}, "at 600 K": {"pure": 23.1, "with_defects": 12.5}, "with boundaries that limit free paths to 20 nm, at 300 K": {"pure": 5.05, "with_defects": 3.59}, "with boundaries that limit free paths to 100 nm, at 300 K": {"pure": 14.2, "with_defects": 7.47}, "with boundaries that limit free paths to 1000 nm, at 300 K": {"pure": 36.9, "with_defects": 13.4}}, "below_which_half_of_the_heat_is_carried_by_relaxation_times_at_300_K": {"frequency_THz": {"pure": 1.5}, "free_path_nm": {"pure": 620}}, "mean_scattering_rates_of_phonons_at_300_K_per_ns": {"0.5 THz": {"by_the_defects": 0.068, "by_their_mass_alone": 0.029, "by_their_bonds_alone": 0.018, "in_the_pure_crystal": 1.2}, "1 THz": {"by_the_defects": 16, "by_their_mass_alone": 0.91, "by_their_bonds_alone": 0.89, "in_the_pure_crystal": 5.0}, "1.5 THz": {"by_the_defects": 35, "by_their_mass_alone": 24, "by_their_bonds_alone": 85, "in_the_pure_crystal": 5.9}, "2 THz": {"by_the_defects": 38, "by_their_mass_alone": 23, "by_their_bonds_alone": 40, "in_the_pure_crystal": 20}}}, "lowest_resonance": {"frequency_THz": 1.2}, "the_guest's_neighbours": [{"to": "4 P", "distance_Å": 2.44, "stretching_constant_eV_per_Å2": 3.4}], "In's_neighbours_in_the_pure_crystal": [{"to": "4 P", "distance_Å": 2.58, "stretching_constant_eV_per_Å2": 5.6}], "principal_stiffnesses_against_moving_that_atom_alone_eV_per_Å2": {"Au": [4.0, 4.0, 4.0], "In in the pure crystal": [9.1, 9.1, 9.1]}}, "HSE06": {"mean_conductivity_at_300_K_without_free_carriers_W_per_m_K": {"pure": 70.2, "1e17 per cm³": 69.2, "1e18 per cm³": 63.4, "1e19 per cm³": 47.1, "1e20 per cm³": 24.2, "1e21 per cm³": 10.0}, "defects_per_cm3_that_lower_it_by": {"a tenth": 1.1e+18, "half": 3.3e+19}, "with_1e20_defects_per_cm3": {"fall_at_300_K_percent": 66, "added_thermal_resistivity_at_300_K_m_K_per_kW": 27, "conductivity_at_300_K_with_part_of_the_scattering_W_per_m_K": {"the change of mass alone": 34.0, "the change of the bonds alone": 31.1}, "other_conductivities_W_per_m_K": {"at 200 K": {"pure": 124, "with_defects": 33.0}, "at 400 K": {"pure": 46.4, "with_defects": 19.3}, "at 600 K": {"pure": 26.5, "with_defects": 13.6}, "with boundaries that limit free paths to 20 nm, at 300 K": {"pure": 5.17, "with_defects": 3.69}, "with boundaries that limit free paths to 100 nm, at 300 K": {"pure": 14.8, "with_defects": 7.82}, "with boundaries that limit free paths to 1000 nm, at 300 K": {"pure": 39.8, "with_defects": 14.3}}, "below_which_half_of_the_heat_is_carried_by_relaxation_times_at_300_K": {"frequency_THz": {"pure": 1.6}, "free_path_nm": {"pure": 690}}, "mean_scattering_rates_of_phonons_at_300_K_per_ns": {"0.5 THz": {"by_the_defects": 0.057, "by_their_mass_alone": 0.026, "by_their_bonds_alone": 0.015, "in_the_pure_crystal": 1.1}, "1 THz": {"by_the_defects": 8.7, "by_their_mass_alone": 0.75, "by_their_bonds_alone": 0.61, "in_the_pure_crystal": 4.9}, "1.5 THz": {"by_the_defects": 43, "by_their_mass_alone": 17, "by_their_bonds_alone": 67, "in_the_pure_crystal": 4.6}, "2 THz": {"by_the_defects": 36, "by_their_mass_alone": 29, "by_their_bonds_alone": 40, "in_the_pure_crystal": 17}}}, "lowest_resonance": {"frequency_THz": 1.3}, "the_guest's_neighbours": [{"to": "4 P", "distance_Å": 2.46, "stretching_constant_eV_per_Å2": 3.2}], "In's_neighbours_in_the_pure_crystal": [{"to": "4 P", "distance_Å": 2.56, "stretching_constant_eV_per_Å2": 5.8}], "principal_stiffnesses_against_moving_that_atom_alone_eV_per_Å2": {"Au": [4.1, 4.1, 4.1], "In in the pure crystal": [9.4, 9.4, 9.4]}}, "PBEsol": {"mean_conductivity_at_300_K_without_free_carriers_W_per_m_K": {"pure": 52.4, "1e17 per cm³": 51.9, "1e18 per cm³": 48.2, "1e19 per cm³": 36.8, "1e20 per cm³": 20.2, "1e21 per cm³": 9.2}, "defects_per_cm3_that_lower_it_by": {"a tenth": 1.4e+18, "half": 4.3e+19}, "with_1e20_defects_per_cm3": {"fall_at_300_K_percent": 61, "added_thermal_resistivity_at_300_K_m_K_per_kW": 30, "conductivity_at_300_K_with_part_of_the_scattering_W_per_m_K": {"the change of mass alone": 27.4, "the change of the bonds alone": 26.8}, "other_conductivities_W_per_m_K": {"at 200 K": {"pure": 97.6, "with_defects": 28.5}, "at 400 K": {"pure": 34.2, "with_defects": 15.8}, "at 600 K": {"pure": 18.5, "with_defects": 10.8}, "with boundaries that limit free paths to 20 nm, at 300 K": {"pure": 4.65, "with_defects": 3.35}, "with boundaries that limit free paths to 100 nm, at 300 K": {"pure": 12.4, "with_defects": 6.76}, "with boundaries that limit free paths to 1000 nm, at 300 K": {"pure": 30.6, "with_defects": 12.0}}, "below_which_half_of_the_heat_is_carried_by_relaxation_times_at_300_K": {"frequency_THz": {"pure": 1.4}, "free_path_nm": {"pure": 630}}, "mean_scattering_rates_of_phonons_at_300_K_per_ns": {"0.5 THz": {"by_the_defects": 0.076, "by_their_mass_alone": 0.034, "by_their_bonds_alone": 0.021, "in_the_pure_crystal": 1.5}, "1 THz": {"by_the_defects": 13, "by_their_mass_alone": 1.2, "by_their_bonds_alone": 1.1, "in_the_pure_crystal": 4.5}, "1.5 THz": {"by_the_defects": 40, "by_their_mass_alone": 33, "by_their_bonds_alone": 51, "in_the_pure_crystal": 9.6}, "2 THz": {"by_the_defects": 41, "by_their_mass_alone": 15, "by_their_bonds_alone": 40, "in_the_pure_crystal": 27}}}, "lowest_resonance": {"frequency_THz": 1.2}, "the_guest's_neighbours": [{"to": "4 P", "distance_Å": 2.42, "stretching_constant_eV_per_Å2": 4.0}], "In's_neighbours_in_the_pure_crystal": [{"to": "4 P", "distance_Å": 2.57, "stretching_constant_eV_per_Å2": 5.6}], "principal_stiffnesses_against_moving_that_atom_alone_eV_per_Å2": {"Au": [5.1, 5.1, 5.1], "In in the pure crystal": [8.9, 8.9, 8.9]}}}, "agreement": "At 300 K, 1e20 of these defects per cm³ lower the mean conductivity by 65% in r²SCAN, 66% in HSE06 and 61% in PBEsol. So the methods agree closely on the added resistivity, whose largest value is 1.12 times the smallest. Beside that of the In that it replaces, the guest's mean stiffness is 56% lower in r²SCAN, 57% lower in HSE06 and 43% lower in PBEsol. In every method the changes of mass and of the bonds scatter about equally. The lowest resonance is at 1.2 THz in r²SCAN, 1.3 THz in HSE06 and 1.2 THz in PBEsol.", "structure": {"host": {"cell_in_Å": {"r²SCAN": {"a": 5.947}, "HSE06": {"a": 5.922}, "PBEsol": {"a": 5.932}}, "sites_in_r²SCAN": [["In", "4a", 0.0, 0.0, 0.0], ["P", "4c", 0.25, 0.25, 0.25]], "starting_structure": "a measured one from the Crystallography Open Database"}, "the_guest's_place_in_r²SCAN_as_fractions_of_the_cell": [0.0, 0.0, 0.0], "nearby_atoms_in_r²SCAN_in_Å_from_the_guest_with_x_along_a_and_y_in_the_plane_of_a_and_b": [["Au", 0.0, 0.0, 0.0], ["P", 1.41, 1.41, 1.41], ["P", -1.41, -1.41, 1.41], ["P", -1.41, 1.41, -1.41], ["P", 1.41, -1.41, -1.41], ["In", -2.92, -2.92, 0.05], ["In", -0.05, -2.92, 2.92], ["In", -2.92, -0.05, 2.92], ["In", 2.92, 2.92, 0.06], ["In", -2.93, 0.06, -2.93], ["In", -0.06, 2.92, -2.92], ["In", 2.93, 0.06, 2.93], ["In", 2.93, -2.93, -0.06], ["In", 0.06, -2.93, -2.93], ["In", 2.92, -0.06, -2.92], ["In", -2.93, 2.93, -0.06], ["In", 0.06, 2.93, 2.93]]}, "notes": {"on all the methods": ["These values are for this defect alone, spread at random, with no clusters or precipitates. The higher concentrations may be far more than the crystal can dissolve.", "A charged defect comes with free carriers or with other defects that balance its charge, and their own scattering is left out, as is any heat that carriers conduct. For a shallow dopant, the free carriers can scatter more than the dopant does.", "The charge's pull on the ions is included only within the supercell. In 16 tests in r²SCAN, carrying it on to 11 Å by Coulomb's law typically raised the added resistivity by about 10% (from −4 to +21%), so it's probably a little low here, unless other charges screen that pull. The rates at the lowest frequencies typically rose by half, and at most nearly threefold, while some others fell. In 56 more tests it moved the lowest resonance by over 10% in about a tenth, and at most by a factor of two.", "Spin–orbit coupling is left out.", "In r²SCAN, the added resistivity at 1e20 per cm³ changes by 2% without the finest mesh of wavevectors, by relaxation times, and by 9.5% if the second neighbours' own force constants come from the strain alone.", "The pure crystal's own force constants and scattering rates were calculated once beforehand, in 161 core-hours, which the runs below leave out.", "VASP prints its BRMIX warning once in a charged cell's first, rough run, since that starts from neutral atoms' density. That one is harmless."]}, "run_times": ["r²SCAN relaxation in VASP, 2 runs (64 to 216 atoms): 464 to 1,270 s each on 32 vCPUs (AMD EPYC).", "r²SCAN relaxation in VASP (64 atoms): 65 s on 16 vCPUs (AMD EPYC).", "r²SCAN force constants in VASP (64 atoms): 513 s on 16 vCPUs (AMD EPYC).", "the change in the force constants, and the supercell's stability, 4 runs: 1 to 2 s each on 4 vCPUs (AMD EPYC, Intel Xeon).", "r²SCAN force constants in VASP, 2 runs (216 atoms): 1,573 to 1,769 s each on 32 vCPUs (AMD EPYC, Intel Xeon).", "the T-matrix, and the Boltzmann equation in phono3py, 3 runs: 315 to 423 s each on 16 vCPUs (AMD EPYC, Intel Xeon).", "the scattering's phase shifts, for any resonances, 3 runs: 99 to 126 s each on 16 vCPUs (AMD EPYC).", "HSE06 relaxation in VASP (64 atoms): 429 s on 16 vCPUs (Intel Xeon).", "HSE06 force constants in VASP (64 atoms): 2,340 s on 16 vCPUs (Intel Xeon).", "PBEsol relaxation in VASP (64 atoms): 184 s on 16 vCPUs (AMD EPYC).", "PBEsol force constants in VASP (64 atoms): 158 s on 16 vCPUs (AMD EPYC)."]}